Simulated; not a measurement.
{"formula": "Sc4PtGeO", "space_group": "Cmcm", "property": "electric field gradients and quadrupole couplings", "method": {"name": "r²SCAN", "program": "dft", "known_error": "In our tests on 74 crystals, 83 quadrupole couplings of various elements lay typically 10% from the measured ones, and within 25% four times in five, though small ones can be far off."}, "notes": ["The gradients are for atoms at rest. Vzz is the tensor's principal value of largest size. A coupling is the size of eQVzz/h, for the isotope's tabulated quadrupole moment Q (Stone, IAEA, INDC(NDS)-0833, 2021). A site's number counts its element's sites in the structure's order.", "Spin–orbit coupling is left out, which can move the gradients at and beside Pt. In our tests it moved some heavy elements' by next to nothing, and Bi's in Bi₂Se₃ by over half."], "caution": "Some of these results are doubtful; see the notes after them.", "structure": {"cell": {"a": 6.023, "b": 13.904, "c": 5.982}, "sites": [["Sc", "4c", 0, 0.0675, 0.25], ["Sc", "4c", 0, 0.4199, 0.25], ["Sc", "8d", 0.25, 0.25, 0], ["Pt", "4c", 0, 0.8831, 0.25], ["Ge", "4c", 0, 0.6155, 0.25], ["O", "4c", 0, 0.2542, 0.25]], "relaxed_in": "r²SCAN", "starting_structure": "a calculated one from the Alexandria database"}, "values": {"sites": {"Sc1": {"Vzz_1e21_V_per_m2": -2.35, "asymmetry": 0.15, "Vzz_axis": "along c", "isotope": "45Sc", "quadrupole_coupling_size_MHz": 12.5, "highest_NQR_line_MHz": 2.67}, "Sc2": {"Vzz_1e21_V_per_m2": 2.77, "asymmetry": 0.2, "Vzz_axis": "along c", "isotope": "45Sc", "quadrupole_coupling_size_MHz": 14.8, "highest_NQR_line_MHz": 3.15}, "Sc3": {"Vzz_1e21_V_per_m2": -2.99, "asymmetry": 0.81, "Vzz_axis": "towards a neighbouring O", "isotope": "45Sc", "quadrupole_coupling_size_MHz": 15.9, "highest_NQR_line_MHz": 3.17}, "Pt": {"Vzz_1e21_V_per_m2": null}, "Ge": {"Vzz_1e21_V_per_m2": -4.19, "asymmetry": 0.17, "isotope": "73Ge", "quadrupole_coupling_size_MHz": 19.9, "highest_NQR_line_MHz": 3.3}, "O": {"Vzz_1e21_V_per_m2": 2.78, "asymmetry": 0.07, "isotope": "17O", "quadrupole_coupling_size_MHz": 1.72, "highest_NQR_line_MHz": 0.516}}}, "ground_state": {"method": "r²SCAN", "program": "dft", "energy_above_hull_meV_per_atom": 84, "magnetic_order": "none"}, "notes_on_the_results": {"notes": ["In 10²¹ V/m², Vzz comes out as +49.6 (asymmetry 0.17) at Pt. That isn't given as a value, since it's what is left of large parts that cancel, on which our codes have disagreed.", "At Ge and O, a coarser mesh of k-points may change the gradient by up to a quarter, or by 0.04 × 10²¹ V/m² where it is small.", "Where the asymmetry is near 1, Vzz's sign and axis say little."]}, "run_times": {"this_property": ["r²SCAN single point with electric field gradients, 2 runs (14 atoms): 12 s (420 k-points) and 34 s (864 k-points) on 16 vCPUs."]}}